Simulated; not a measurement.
{"formula": "KMnVCl6", "space_group": "P312", "property": "effective masses", "method": {"name": "r²SCAN+U+rVV10 without spin–orbit coupling or phonons, as the bare bands' conductivity masses, averaged over each edge's carriers at 300 K", "program": "The DFT code and BoltzTraP2 26.3.1"}, "notes": ["A carrier's mass is the harmonic mean over directions.", "The distance to the next band is the least at one k-point, among the states within 0.1 eV of the edge.", "A density-of-states mass is that of one band with both spins which would hold as many carriers.", "The moments are held in their order, which a real crystal may have lost at 300 K. Another order, even of nearly the same energy, can halve or double a heavy mass.", "These masses can depend strongly on the U, and with the same U two codes differed by a quarter in one of our tests. Real carriers in such a crystal may hop as small polarons, which are left out.", "Coordinates of k are in the reciprocal axes of the conventional cell.", "The remaining notes are on the crystal's structure and ground state.", "In our tests on five chlorides and bromides, the gap in r²SCAN with a U was up to 1.5 eV too narrow.", "r²SCAN+U+rVV10 can choose the wrong magnetic order, or give one to a crystal that really has none."], "caution": "Some of these results are doubtful; see the notes after them.", "values": {"electron_mass_mₑ": 4.8, "electron_masses_by_direction_mₑ": {"in the ab plane": 3.6, "along c": 13}, "electron_density_of_states_mass_mₑ": 2.7, "effective_density_of_conduction_states_at_300_K_per_cm3": 1.1e+20, "conduction_bottom_at": "Γ", "distance_to_the_next_conduction_band_of_its_spin_eV": 1.69, "distance_to_the_conduction_bottom_of_the_other_spin_eV": 1.3, "hole_mass_mₑ": 5.0, "hole_masses_by_direction_mₑ": {"in the ab plane": 4.6, "along c": 6.1}, "hole_density_of_states_mass_mₑ": 3.7, "effective_density_of_valence_states_at_300_K_per_cm3": 1.8e+20, "valence_top_at": "near k = (0.66, −0.33, 0.03)", "distance_to_the_next_valence_band_of_its_spin_eV": 0.16, "distance_to_the_valence_top_of_the_other_spin_eV": 1.25}, "structure": {"cell": {"a": 6.394, "c": 6.761}, "sites": [["K", "1a", 0, 0, 0], ["Mn", "1d", "1/3", "2/3", 0.5], ["V", "1f", "2/3", "1/3", 0.5], ["Cl", "6l", 0.3713, 0.0162, 0.2964]], "relaxed_in": "r²SCAN+U+rVV10 (U = 1.7 eV on Mn and 1 eV on V)", "starting_structure": "a calculated one from the Alexandria database"}, "ground_state": {"method": "r²SCAN+U+rVV10", "program": "dft", "energy_above_hull_meV_per_atom": 17, "magnetic_order": "ferromagnetic", "kind_of_order_is_decided_in_this_method": false}, "notes_on_the_results": {"notes": ["The gap of these bands, 1.22 eV, is well under HSE06's, 2.49, but HSE06 can overstate the gaps of such compounds, so either may be the nearer.", "The remaining notes are on the crystal's structure and ground state.", "The magnetic order is undecided, since the lowest states are too close to rank with confidence.", "The gap depends on the order: in r²SCAN+U+rVV10 and on the same k-points, another state, with opposed spins and no net moment, has a gap that is 0.06 eV wider."], "on_the_method": {"known_error": "We have no test on magnets or on bands as narrow as its electrons' and holes', whose masses depend strongly on the functional and the U, and whose real carriers often hop as small polarons."}}, "run_times": {"this_property": ["r²SCAN+U+rVV10 single point with band energies, 4 runs (9 atoms, 192 k-points, spin-polarised): from 15 s (bands at 40 k-points) to 49 s (bands at 320 k-points) on 16 vCPUs (AMD EPYC), summing to 1.9 min.", "r²SCAN+U+rVV10 single point with band energies (9 atoms, 192 k-points, bands at 1 k-point, spin-polarised): 19 s on 4 vCPUs (AMD EPYC).", "BoltzTraP2, band interpolation and Boltzmann transport (9 atoms, 5 bands, 163 irreducible k-points): 4 s on 4 vCPUs (AMD EPYC).", "Together these used 31 vCPU-minutes."]}}